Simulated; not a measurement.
{"formula": "Mg3CoPd2In3", "space_group": "P-62m", "property": "magnetocrystalline anisotropy and orbital moments", "method": {"name": "r²SCAN with spin–orbit coupling, in the projected form, by second variation, summed by tetrahedra", "program": "dft", "known_error": "On 20 ferromagnetic metals in our tests, given their measured structures and orders, it had the measured easy direction for 16 and the anisotropy constant within a factor of two for 10, but another order can reverse its sign. r²SCAN has no unique form for spins that can tilt. On 60 random magnets with small cells, in the DFT code but with smearing, older PAW data and coarser k-meshes, the spin–orbit part in its multicollinear form, which we trust less, differed from the projected form's by a median of 21%, and had the other sign for 6. In the projected form, second variation came within 10% of self-consistent runs for 56 of the 58 of those that had both."}, "notes": ["The anisotropy is for 0 K, and includes the dipolar energy. We haven't tested the orbital moments against measurements.", "The remaining notes are on the crystal's structure and ground state.", "r²SCAN puts the magnetic metals Cr, Fe and Co too low in energy beside many of their compounds, so one that has been made can seem unstable, most of all where that element is among its competing phases.", "r²SCAN can give a metal moments that are too large, or that the real one lacks, and can choose the wrong order."], "caution": "The crystal's structure or ground state is in some doubt; see the notes after the results.", "structure": {"cell": {"a": 7.644, "c": 3.22}, "sites": [["Mg", "3f", 0.3897, 0, 0], ["Co", "1a", 0, 0, 0], ["Pd", "2d", "1/3", "2/3", 0.5], ["In", "3g", 0.724, 0, 0.5]], "relaxed_in": "r²SCAN", "starting_structure": "a calculated one from the Alexandria database"}, "values": {"anisotropy_constant_MJ_per_m3": 0.07, "anisotropy_energy_meV_per_magnetic_atom": 0.072, "easy_axis": "c", "hard_axis": "[120]", "direction_is_clear_of_the_k_point_error": true, "orbital_moments_μB": {"spins along c": {"Co": 0.095}, "spins along a": {"Co": 0.089}}}, "ground_state": {"method": "r²SCAN", "program": "dft", "energy_above_hull_meV_per_atom": 66, "magnetic_order": "antiferromagnetic"}, "notes_on_the_results": {"notes": ["In the calculated order, spins are opposed in all of the Co–Co pairs at 3.22 Å. The real crystal's pattern can be another.", "Spin–orbit coupling is added to the collinear state by second variation. In r²SCAN the spin moments within atomic spheres are Co ±1.44 μB.", "The easiest direction is c. Spins along a cost 0.072 meV per magnetic atom more, and along [120], the hardest, 0.156. The barrier between the first two is K = 0.070 MJ/m³, to within about 0.012 from the k-points and how they are summed. The order has less symmetry than the crystal, and this is for the domain whose spins are reversed by the shortest step along [110] and kept by that along a.", "In meV per magnetic atom, the energy along a less that along c is made of +0.079 from spin–orbit coupling in second variation with smearing, +0.000 from removing the smearing and −0.007 from the dipolar fields between the atoms (without a sample's shape). Half the change in each element's spin–orbit energy is Mg +0.000, Co +0.162, Pd −0.049, In −0.033. That splits what two elements cause together equally between them, and would add up to the first part if second order were exact.", "Orbital moments are means over a site's atoms, projected on orthogonalised (Löwdin) atomic orbitals, in second variation, and positive where parallel to the atom's spin.", "The dipolar part is summed over the spin density of the run without spin–orbit coupling. It leaves out each atom's field on itself, taking an atom to be all the points that lie nearest to it. With touching spheres as the atoms, it would be −0.006 meV per magnetic atom, in place of −0.007.", "In its projected form, r²SCAN sees the spin density only along the direction that is being tested, so a tilt of the spins away from that direction has no exchange field.", "The finest k-mesh has 1,080 points. The directions' energies are summed on it by tetrahedra, which have no smearing but converge more slowly with the k-mesh. The density, the spin and orbital moments and the elements' shares have a Gaussian smearing of 0.1 eV. The PAW data and the cutoff, of 561 eV, are the defaults of the DFT code.", "The remaining notes are on the crystal's structure and ground state.", "In its magnetic order, a distortion shifts atoms by up to 0.01 Å, which is averaged out in the structure that is given."]}, "run_times": {"this_property": ["r²SCAN single point (18 atoms, 135 k-points, spin-polarised): 2.6 min on 8 vCPUs (Intel Xeon).", "NumPy and SciPy, dipolar sum over the spin density: 35 s on 8 vCPUs (Intel Xeon).", "r²SCAN single point with force-theorem magnetic anisotropy, continued from the converged state (18 atoms, 135 k-points, 1,080-point k-mesh for the non-self-consistent bands, spin-polarised): 14 min on 8 vCPUs (Intel Xeon).", "Together these used 2.3 vCPU-hours."]}}